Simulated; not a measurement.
{"material": "amorphous Hf₅₈Al₄₂ oxynitride with 50% N", "family": "amorphous high-κ oxides", "design": {"base": "Hf", "second": "Al", "second_percent": 42, "third": null, "third_percent": 0, "fourth": null, "fourth_percent": 0, "nitrogen": 50}, "nominal_atomic_percent": {"Al": 17.27, "Hf": 23.85, "N": 29.44, "O": 29.44}, "method": "One cell of this glass, which learned potentials quenched from the melt and DFT then relaxed. One cell's values scatter about the glass's. Springs kept the hot anions from pairing. So fast a quench leaves more disorder than a real glass has, and the composition may really crystallise or unmix. VASP then calculated the cells in r²SCAN+rVV10 at one k-point, without spin. A cell counts as relaxed if no force is over 0.15 eV/Å. A learned potential proposes how the ions follow a strain or a field, and directions in which it slides are pinned. That can leave one cell's modulus a fifth too high. The moduli are Voigt's averages, an upper bound. Neighbours are counted within 1.32 times the cation's usual distance to its three nearest anions, and their means are over the cations. The mean bond length averages each kind of bond's median. The formation energy is from the elements' crystals and molecules, whose runs had their own cutoff and k-meshes, with no correction. The electrons' responses are plain r²SCAN's. The spectrum is of independent electrons on a finer mesh, with the empty bands raised by HSE06's shift. Tauc's line is fitted where α is 30,000 to 200,000 per cm, and no gap is given where it ends well below the cells' lowest transitions. The index is at 633 nm, from ε∞ in a finite field, with that spectrum's dispersion.", "check_against_measurements": {"summary": "Against measurements on dense films and bulk glasses of oxides and oxynitrides, this method's mean error, and its root-mean-square error in a change, were: density 1% low and 5% (45 cases); Young's modulus 18% low and 21% (29 cases); index 1% high and 3% (34 cases); dielectric constant κ 3% low and 37% (76 cases); Tauc gap 13% low and 23% (31 cases, and 1 with no value). Over amorphous materials of all sorts, they were 1% high and 2% for 50 bond lengths, and 1% high and 13% for 53 coordination numbers. No formation energy or thermal conductivity was compared.", "properties": {"density": {"bar": "met", "least_change_taken_as_resolved": "12%"}, "Young's modulus": {"bar": "missed, with an error in a change of 21% (23% among films), against a bar of 11% and 64% for predicting no change", "least_change_taken_as_resolved": "26%"}, "refractive index": {"bar": "missed, with an error in a change of 4.1% among films, against a bar of 3.5% and 19% for predicting no change", "least_change_taken_as_resolved": "7%"}, "dielectric constant κ": {"bar": "missed, with an error in a change of 37% (45% among films), against a bar of 15% and 90% for predicting no change", "least_change_taken_as_resolved": "57%"}, "Tauc gap": {"bar": "missed, with an error in a change of 23%, against a bar of 9% and 39% for predicting no change", "least_change_taken_as_resolved": "26%"}, "mean bond length": {"bar": "missed, with an error in a change of 2.7% among films, against a bar of 2% and 22% for predicting no change", "least_change_taken_as_resolved": "4%"}, "mean coordination number": {"bar": "missed, with an error in a change of 13% (15% among films), against a bar of 10% and 69% for predicting no change", "least_change_taken_as_resolved": "17%"}}}, "atoms_in_the_cell": {"Al": 17, "Hf": 23, "N": 29, "O": 28}, "density_g_per_cm3": 7.317, "youngs_modulus_gpa": 142.339, "mean_coordination": 4.9, "mean_bond_length_angstrom": 2.009, "formation_energy_ev_per_atom": -2.452, "static_dielectric_constant": 15.79, "refractive_index": 2.231, "tauc_gap_ev": 3.892, "bulk_modulus_gpa": 130.897, "shear_modulus_gpa": 53.967, "electronic_dielectric_constant": 4.734, "hse06_gap_between_levels_at_gamma_ev": 3.767, "failures": [], "structure_from_the_learned_potential": {"cubic_cell_side_angstrom": 10.73, "positions_angstrom": {"Al": [[7.714, 5.944, 6.21], [7.895, 7.512, 0.623], [5.654, 9.585, 9.576], [10.066, 5.216, 8.487], [4.394, 4.501, 8.106], [8.148, 6.585, 3.125], [5.13, 7.389, 7.328], [9.492, 2.146, 9.265], [6.643, 1.758, 8.207], [5.028, 2.269, 2.653], [2.11, 5.824, 3.648], [1.765, 5.686, 6.66], [1.095, 2.838, 7.289], [6.259, 4.749, 1.324], [9.325, 1.35, 3.098], [5.663, 6.694, 10.181], [10.26, 6.812, 5.71]], "Hf": [[3.736, 2.574, 10.153], [9.342, 4.601, 0.704], [1.808, 9.011, 6.097], [0.186, 7.391, 0.777], [1.164, 2.084, 1.365], [2.349, 8.35, 8.921], [7.09, 1.645, 0.615], [3.887, 1.008, 7.538], [4.141, 10.309, 4.121], [7.328, 10.059, 3.267], [5.132, 7.276, 2.571], [7.092, 2.595, 4.954], [0.135, 3.761, 4.074], [9.572, 0.601, 6.227], [6.889, 9.942, 6.654], [2.819, 5.476, 0.564], [0.416, 9.805, 3.679], [3.826, 10.328, 0.809], [9.79, 10.21, 0.373], [3.103, 2.508, 4.503], [1.217, 0.644, 9.148], [4.948, 5.191, 5.068], [9.789, 8.269, 8.372]], "N": [[8.413, 0.468, 1.642], [9.131, 6.348, 7.328], [4.736, 6.062, 0.947], [8.884, 9.632, 7.153], [10.487, 1.677, 7.802], [7.843, 1.493, 9.527], [3.93, 9.018, 9.988], [5.137, 2.798, 8.415], [5.006, 3.349, 4.153], [2.458, 2.224, 8.37], [3.863, 6.41, 3.824], [0.971, 7.382, 7.289], [0.778, 5.602, 4.987], [9.064, 2.675, 4.408], [3.516, 1.23, 2.86], [9.06, 8.438, 10.331], [9.014, 10.537, 4.216], [3.528, 4.962, 6.52], [2.428, 9.302, 4.206], [0.185, 9.219, 1.719], [7.364, 1.328, 6.507], [5.439, 0.5, 0.133], [0.592, 9.384, 9.444], [10.602, 1.419, 10.603], [9.24, 6.442, 1.701], [6.051, 9.594, 4.832], [10.534, 3.605, 1.976], [3.878, 0.979, 5.621], [2.52, 0.974, 0.058]], "O": [[0.043, 8.279, 4.903], [1.56, 6.329, 2.022], [3.532, 8.025, 7.087], [6.447, 1.319, 3.215], [6.196, 8.571, 8.054], [10.355, 5.984, 10.055], [5.249, 6.093, 8.57], [2.462, 10.24, 7.748], [7.154, 5.856, 0.097], [3.412, 4.574, 9.564], [6.363, 8.255, 10.662], [2.157, 4.008, 3.426], [1.251, 2.739, 5.516], [4.712, 9.239, 2.354], [5.677, 0.148, 8.173], [2.476, 3.519, 0.818], [5.256, 3.159, 1.107], [7.332, 8.091, 2.456], [6.931, 4.382, 5.876], [0.651, 10.647, 5.727], [0.408, 1.14, 3.028], [9.334, 3.879, 9.401], [0.771, 4.544, 7.663], [6.584, 5.676, 2.929], [6.11, 6.733, 6.017], [8.683, 6.415, 4.758], [7.671, 3.591, 1.274], [1.953, 6.955, 10.314]]}}, "structure_relaxed_by_dft": {"cubic_cell_side_angstrom": 10.713, "positions_angstrom": {"Al": [[7.705, 5.927, 6.192], [7.885, 7.505, 0.626], [5.642, 9.568, 9.561], [10.047, 5.205, 8.471], [4.395, 4.483, 8.096], [8.145, 6.575, 3.122], [5.135, 7.376, 7.31], [9.477, 2.137, 9.263], [6.639, 1.746, 8.206], [4.991, 2.266, 2.644], [2.098, 5.825, 3.639], [1.762, 5.664, 6.649], [1.095, 2.826, 7.282], [6.247, 4.749, 1.335], [9.306, 1.351, 3.107], [5.659, 6.684, 10.166], [10.258, 6.816, 5.712]], "Hf": [[3.745, 2.552, 10.146], [9.326, 4.612, 0.685], [1.813, 8.997, 6.069], [0.215, 7.403, 0.769], [1.162, 2.074, 1.372], [2.348, 8.313, 8.884], [7.058, 1.669, 0.626], [3.889, 0.991, 7.525], [4.154, 10.312, 4.101], [7.332, 10.034, 3.263], [5.132, 7.264, 2.57], [7.04, 2.572, 4.945], [0.115, 3.764, 4.068], [9.563, 0.602, 6.223], [6.886, 9.917, 6.654], [2.817, 5.449, 0.572], [0.43, 9.809, 3.668], [3.793, 10.307, 0.807], [9.742, 10.212, 0.376], [3.074, 2.516, 4.502], [1.215, 0.626, 9.128], [4.948, 5.184, 5.064], [9.769, 8.236, 8.374]], "N": [[8.391, 0.491, 1.654], [9.115, 6.333, 7.312], [4.729, 6.05, 0.948], [8.881, 9.606, 7.154], [10.466, 1.678, 7.795], [7.833, 1.472, 9.534], [3.92, 8.992, 9.972], [5.139, 2.787, 8.401], [4.992, 3.343, 4.145], [2.465, 2.2, 8.34], [3.854, 6.397, 3.818], [0.979, 7.354, 7.274], [0.78, 5.596, 4.982], [9.015, 2.677, 4.397], [3.463, 1.238, 2.838], [9.037, 8.444, 10.323], [9.024, 10.514, 4.207], [3.519, 4.927, 6.505], [2.446, 9.288, 4.182], [0.199, 9.25, 1.704], [7.357, 1.307, 6.508], [5.376, 0.555, 0.118], [0.593, 9.339, 9.428], [10.586, 1.403, 10.582], [9.239, 6.45, 1.691], [6.058, 9.572, 4.824], [10.52, 3.611, 1.958], [3.889, 0.991, 5.607], [2.505, 0.97, 0.04]], "O": [[0.07, 8.273, 4.893], [1.554, 6.338, 2.018], [3.54, 8.002, 7.056], [6.395, 1.287, 3.198], [6.195, 8.552, 8.053], [10.323, 6.021, 10.014], [5.243, 6.084, 8.554], [2.475, 10.203, 7.736], [7.147, 5.848, 0.102], [3.426, 4.559, 9.558], [6.356, 8.25, 10.647], [2.138, 4.004, 3.407], [1.231, 2.742, 5.509], [4.708, 9.229, 2.344], [5.677, 0.14, 8.177], [2.48, 3.491, 0.813], [5.257, 3.163, 1.11], [7.318, 8.075, 2.456], [6.915, 4.365, 5.858], [0.662, 10.636, 5.731], [0.41, 1.181, 3.064], [9.32, 3.875, 9.396], [0.765, 4.529, 7.655], [6.57, 5.673, 2.939], [6.109, 6.729, 5.994], [8.678, 6.416, 4.754], [7.665, 3.595, 1.279], [1.962, 6.937, 10.297]]}}, "run_times": ["melt and quench on the learned potential PET-MAD-S 1.6 (with VASP's single points, to correct its pressure), 6 runs (97 to 102 atoms): 5,044 to 7,190 s each on 4 vCPUs (AMD EPYC, Intel Xeon).", "r²SCAN+rVV10 relaxation in VASP, 6 runs (97 to 102 atoms): 331 to 603 s each on 16 vCPUs (AMD EPYC, Intel Xeon).", "r²SCAN response to a field in VASP, 4 runs (97 to 102 atoms): 1,028 to 1,431 s each on 16 vCPUs (AMD EPYC, Intel Xeon).", "r²SCAN+rVV10 force constants in VASP, 4 runs (97 to 102 atoms): 503 to 1,102 s each on 16 vCPUs (AMD EPYC).", "r²SCAN+rVV10 elastic constants in VASP, 6 runs (97 to 102 atoms): 693 to 1,038 s each on 16 vCPUs (AMD EPYC, Intel Xeon).", "HSE06 levels in VASP, 4 runs (97 to 102 atoms): 146 to 270 s each on 16 vCPUs (AMD EPYC, Intel Xeon).", "r²SCAN optical spectrum in VASP, 4 runs (97 to 102 atoms): 436 to 789 s each on 16 vCPUs (AMD EPYC, Intel Xeon)."]}